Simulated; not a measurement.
{"material": "amorphous Al₀.₅Y₀.₅O₁.₀₉N₀.₂₇ on GaN", "family": "amorphous insulators on GaN and silicon carbide", "design": {"channel": "GaN", "host": "Y", "guest": "Al", "share": 0.5, "nitrogen": 0.2}, "what": "band alignment of amorphous Al₀.₅Y₀.₅O₁.₀₉N₀.₂₇ on GaN(0001)", "method": "The line-up is the mean of 10 stacks in r²SCAN, and the insulator's edges are the median of 6 vibrating cells in dielectric-dependent PBE0. All were quenched with the learned potential PET-MAD. The channel's edges are HSE06's, with spin–orbit coupling. The code is our DFT code, but for the channel's lattice and spin–orbit shift and the permittivity, which are VASP's. The interfaces are abrupt, with no interlayer. A stack has a gap if r²SCAN gives it over 0.3 eV at its one k-point. The others are averaged in, and the barriers are unsound if they are the majority. The optical permittivity is from r²SCAN in VASP.", "check_against_measurements": {"summary": "Barriers for holes were compared with 18 photoemission values from three groups, mostly of simple oxides on GaN. A change of insulator within one group's values was 0.63 eV off, against 1.03 eV for predicting no change, but among the metal oxides alone it was hardly better than predicting no change. Barriers for electrons failed the same check (1.6 eV off, no better than no change), and oxynitrides, the interface's own dipole and the other properties are unchecked.", "properties": {"barrier for holes": {"bar": "missed, with an error in a change of 0.63 eV, where 0.5 was allowed and predicting no change gives 1.03", "least_change_taken_as_resolved": "0.65 eV"}}, "failed": {"barrier for electrons": "an error in a change of 1.63 eV, against a bar of 0.50 and 1.60 for predicting no change"}}, "known_limit": "Against 12 measured cases on GaN and SiC, ten of this method's conduction edges were within about 0.8 eV, as often high as low. MgO's was about 3 eV too low, and that of an oxide of Al and Ti 1.5 eV too high. So a change in the barrier for electrons between insulators was no better than predicting none.", "caveats": ["By our own rule, a cell is partly crystallised if its cations' strongest Bragg peak is over half a perfect crystal's. Glassy ones have 0.15 to 0.4 of it, and some lie between.", "The hybrid's gaps of these glasses can miss those of real films by about 2 eV either way. Silica's is 9.9 eV against a measured 8.9 (Afanas'ev and Stesmans, 2000), and MgO's barriers on GaN are 2.3 eV for holes and 0.1 for electrons, against a measured 1.2 and 2.8 (Supardan and colleagues, 2019)."], "against_photoemission": "This very pair wasn't compared. In the check's Al₂O₃ on GaN, the insulator's conduction edge over the channel's valence edge is 0.13 eV above the median of 3 series of measurements (whose values span 0.8 eV), and the barrier for holes is within 0.1 eV of the median of 2 series of measurements (whose values span 0.8 eV). In the check's Al₀.₆₄Ti₀.₃₆O₁.₆₈ on GaN, the insulator's conduction edge over the channel's valence edge is 1.55 eV above one group's measured value, and the barrier for holes is 0.66 eV above one group's measured value. Nitrogen moves the valence edge, and this design may miss by another amount.", "percent_of_stacks_with_a_gap": 90.0, "channel_gap_ev": 3.154, "values": {"electron_barrier_ev": 1.569, "hole_barrier_ev": 0.17, "insulator_gap_ev": 4.893, "density_g_cm3": 4.065, "optical_permittivity": 3.612}, "standard_errors_of_sampling": {"electron_barrier_ev": 0.132, "hole_barrier_ev": 0.156, "insulator_gap_ev": 0.115, "density_g_cm3": 0.052, "optical_permittivity": 0.041}, "partly_crystallised_but_counted_with_the_rest": {"stacks": "0 of 10", "cells_of_the_glass": "0 of 6"}, "definitions": "The barrier for holes is the channel's valence edge less the insulator's, and that for electrons is the insulator's conduction edge less the channel's. By our own rule, the glass's valence edge passes over one filled level for every 20 anions, which in oxides usually puts it 0.2 to 0.7 eV under the highest, and with nitrogen can put it further. Its conduction edge passes over up to as many empty levels that are spread over fewer than ten atoms.", "run_times": ["r²SCAN and HSE06 on the channel's crystal in our DFT code (4 atoms): 11 s on 16 vCPUs (Intel Xeon).", "melt, quench and vibrations of the glass with PET-MAD, 6 runs (109 atoms): 2,263 to 2,664 s each on 4 vCPUs (AMD EPYC).", "r²SCAN relaxation of the glass in our DFT code, 6 runs (109 atoms): 154 to 628 s each on 16 vCPUs (AMD EPYC, Intel Xeon).", "levels of the glass in our DFT code, once with HSE06 and twice with dielectric-dependent PBE0, 6 runs (109 atoms): 159 to 283 s each on 16 vCPUs (AMD EPYC).", "melt and quench of the insulator on the channel with PET-MAD, 10 runs (294 atoms): 724 to 4,471 s each on 16 vCPUs (AMD EPYC, Intel Xeon).", "r²SCAN relaxation of the stack in our DFT code, 10 runs (384 atoms): 407 to 1,516 s each on 16 vCPUs (AMD EPYC, Intel Xeon)."]}